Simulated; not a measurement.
{"formula": "BiFeSbO6", "space_group": "P312", "property": "magnetic moments under pressure", "method": {"name": "r²SCAN+U (U = 2.5 eV on Fe), from cells of slightly less and more volume with the shape and atoms relaxed, at 0 K", "program": "dft", "known_error": "In our tests of r²SCAN on three strongly magnetic metals, the net moment's fall with pressure was within 12% of the measured one in two of them, but three times too small in YFe₂, and in 29 crystals whose d ln m/d ln V was 1 or more, another meta-GGA found no magnetic order in half, and typically differed by a factor of two in the rest."}, "notes": ["The values leave out spin–orbit coupling.", "The remaining notes are on the crystal's structure and ground state.", "r²SCAN+U can choose the wrong magnetic order, or give one to a crystal that really has none."], "caution": "The crystal's structure or ground state is in some doubt; see the notes after the results.", "structure": {"cell": {"a": 5.22, "c": 4.781}, "sites": [["Bi", "1a", 0, 0, 0], ["Fe", "1d", "1/3", "2/3", 0.5], ["Sb", "1f", "2/3", "1/3", 0.5], ["O", "6l", 0.3602, 0.0009, 0.2751]], "relaxed_in": "r²SCAN+U (U = 2.5 eV on Fe)", "starting_structure": "a calculated one, made by putting other elements into a structure from the Materials Project or the Crystallography Open Database and relaxing it with the learned potential PET-OMat"}, "values": {"log_moment_slope_with_log_volume": -0.3, "hydrostatic_bulk_modulus_GPa": 136}, "ground_state": {"method": "r²SCAN+U", "program": "dft", "energy_above_hull_meV_per_atom": 62, "magnetic_order": "ferromagnetic"}, "notes_on_the_results": {"notes": ["With 2% less and more volume (steps of 0.02 in ln V), and the shape and atoms relaxed, in the same magnetic order, the pressure changes by +2.91 and −2.52 GPa, which is a bulk modulus of 136 GPa. Each 1% of volume changes a by 0.19% and c by 0.62%.", "The integral of the spin density's size, which is 0.53 μB per atom, changes by +0.51% when squeezed and by −0.68% when stretched, so d ln m/d ln V is −0.30. The net moment changes by +0.015 and −0.036 μB per formula unit.", "The remaining notes are on the crystal's structure and ground state.", "The crystal comes out as a metal with its U, which suits insulators: a U favours moments, and an order of charges or orbitals that would open a gap can be missed."]}, "run_times": {"this_property": ["r²SCAN+U relaxation in a fixed cell, 5 runs (9 atoms, 1,100 k-points, spin-polarised): from 18 s (1 step) to 39 s (4 steps) on 16 vCPUs (AMD EPYC), summing to 2.5 min."]}}